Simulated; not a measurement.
{"formula": "ZnO", "crystal": "ZnO", "space_group": "P6_3mc", "property": "how much a point defect lowers the lattice thermal conductivity", "of": {"defect": "Mg between the atoms", "charge": 2, "unpaired_electrons": 0, "masses_amu": {"Mg": 24.3}, "1e20_per_cm3_as_percent_of_the_atoms": 0.12}, "series": ["Defects between the atoms in ZnO, at a charge of +2, as scatterers of heat", "Mg between the atoms in ZnO, at each charge, as a scatterer of heat", "Mg between the atoms in different crystals, at a charge of +2, as a scatterer of heat"], "method": {"programs": "VASP 6.6.1 for the forces, phono3py 4.13 for three-phonon scattering and the Boltzmann equation, FourPhonon 1.3 for four-phonon scattering, and our own scripts for the sum over the three lowest branches, isotope scattering (by Tamura's formula), relaxations, force constants and T-matrix", "steps": ["The defect's spin and starting structure were taken from a separate search of ours in VASP, among several structures. By that search's energies in r²SCAN, set against HSE06's band edges, this is its stable charge for Fermi levels from 0 to 2.41 eV above the valence-band top, in a gap of 2.54 eV.", "It was relaxed in r²SCAN in supercells of 72 and 192 sites, and from r²SCAN's structure in HSE06 and in PBEsol in 72, each at that method's own lattice constants, in a uniform background charge. Since one k-point can distort a defect in the small supercell, r²SCAN relaxed it there with 3 symmetric ones, and the force that one alone then leaves was taken out of the other two methods' relaxations. Its distances and stretching constants are given for the large supercell in r²SCAN, and for the small one in the other two.", "In each of those, force constants were calculated for the guest and its first neighbours, and for any far-moved or spin-bearing atoms and their neighbours, by moves of ±0.02 Å, with symmetry used for equivalent atoms. In r²SCAN's small supercell that was done for the nearest 15 atoms, out to about the second neighbours, and every method takes the outer ones' part from there. HSE06 and PBEsol take the change from the small supercell to the large one from r²SCAN. Further out, to about 9 Å, the change in the force constants comes from the defect's strain and the pure crystal's third-order constants.", "Each phonon's rate of scattering is the T-matrix's, which holds to all orders for one defect in an endless crystal (after Mingo and others, 2010). It's averaged over the defect's orientations, multiplied by the concentration, and added to the phonon's other rates. A rate that is given for a frequency is a weighted mean over the phonons within about 12% of it, each scaled to it as the fourth power (or within about 20% and as the square, for the pure crystal's). So near a sharp resonance it can be far from the rate at that very frequency. Mass and bonds interfere, so their separate parts don't add up to the whole. A resonance here is a frequency at which one scattering channel's phase shift rises through an odd multiple of π/2, where that channel scatters as strongly as it can. It may be sharp or very broad, and is counted only if the shift goes on by at least 0.1π before it falls back. The shifts are found with the crystal's spectrum smoothed over about 0.2% of its highest frequency, so a resonance that needs a sharper feature of that spectrum, such as a flat band's edge, isn't counted. In 200 tests on coarser grids of frequencies and wavevectors, 96% gave the same result within 3%. In the others the lowest resonance moved by up to 60%, or was found on only one grid.", "The pure crystal was relaxed in each method, at 0 K and with no thermal expansion. HSE06's was relaxed in r²SCAN with the hybrid's change in the forces and stress added, as found in a supercell of 72 atoms.", "Its harmonic force constants come from moving each atom by ±0.02 Å, in r²SCAN in a supercell of 192 atoms. HSE06's and PBEsol's are those, plus the method's own difference from r²SCAN in 72 atoms. Each supercell has one k-point, away from Γ, and a cutoff of 420 eV. The dipoles' long-range part has VASP's Born charges in PBEsol, and the electronic permittivity in r²SCAN from our DFT code. It's multiplied by 1.09 in HSE06 and 0.88 in PBEsol, as fitted to their distant force constants.", "Its third- and fourth-order constants were fitted to the forces in small, randomly shaken supercells, in r²SCAN and in PBEsol. HSE06 has no fit of its own. It takes r²SCAN's, with the third order multiplied by 0.94, the ratio of the two methods' cubic forces in one shaken supercell.", "The conductivity is the lattice's alone, with three-phonon, four-phonon and natural isotope scattering, and is a mean over directions unless one is named. Relaxation times were summed over a mesh of 10,625 wavevectors, except in the three lowest branches, which our own script summed over 6,000 distinct ones that crowd towards Γ. There the three- and four-phonon rates are interpolated, with the three-phonon ones near Γ calculated on meshes two and four times as fine. For longer waves than were calculated, both are taken to fall as the square of the frequency. What the full solution of the Boltzmann equation adds to the relaxation times' result was taken from a mesh of 2,025 wavevectors, and the tunnelling between branches was added."], "known_error": "This method missed our pass mark against measurements at 300 K. For 11 impurities that give few free carriers, r²SCAN's added thermal resistivity is typically off by a factor of 1.6, either way, where the mark was 1.5. The worst three are off by 2.5 to 3, and the conductivity itself typically by 22%. Of 21 pairs of their samples that differ clearly, 15 are in the right order. A twelfth impurity gave no result. No oxide or interstitial is in that check. It's much worse for dopants that give free carriers. For five in Si, 3C-SiC and GaN, the measured added resistivity is typically four times r²SCAN's, and can be far more, probably because the carriers' own scattering is left out. So these values aren't those of a crystal with that many free carriers. The change in the force constants is cut off beyond the nearest atoms, in every method alike. Against r²SCAN's own forces for a frozen sound wave, on ten dopants, that put the bonds' part of the scattering off by about 10% in the middle of the acoustic band, and by a typical factor of 1.5 (2.7 at worst) at the lowest frequencies tested, either way. Against published calculations of 12 defects, r²SCAN's added resistivity is within 40% for nine. For three shallow dopants it's about two to four times smaller than theirs, which we haven't explained."}, "results": {"r²SCAN": {"mean_conductivity_at_300_K_without_free_carriers_W_per_m_K": {"pure": 45.6, "1e17 per cm³": 45.4, "1e18 per cm³": 44.8, "1e19 per cm³": 40.6, "1e20 per cm³": 24.0, "1e21 per cm³": 6.16}, "defects_per_cm3_that_lower_it_by": {"a tenth": 8.9e+18, "half": 1.1e+20}, "with_1e20_defects_per_cm3": {"fall_at_300_K_percent": 47, "added_thermal_resistivity_at_300_K_m_K_per_kW": 20, "conductivity_at_300_K_with_part_of_the_scattering_W_per_m_K": {"the change of the bonds alone, as if the guest had no mass": 23.9}, "other_conductivities_W_per_m_K": {"across c, at 300 K": {"pure": 44.1, "with_defects": 24.2}, "along c, at 300 K": {"pure": 48.6, "with_defects": 23.6}, "at 200 K": {"pure": 77.9, "with_defects": 31.6}, "at 400 K": {"pure": 31.5, "with_defects": 19.1}, "at 600 K": {"pure": 18.9, "with_defects": 13.4}, "with boundaries that limit free paths to 20 nm, at 300 K": {"pure": 11.0, "with_defects": 7.97}, "with boundaries that limit free paths to 100 nm, at 300 K": {"pure": 22.2, "with_defects": 13.4}, "with boundaries that limit free paths to 1000 nm, at 300 K": {"pure": 36.3, "with_defects": 19.9}}, "below_which_half_of_the_heat_is_carried_by_relaxation_times_at_300_K": {"frequency_THz": {"pure": 2.4}, "free_path_nm": {"pure": 98}}, "mean_scattering_rates_of_phonons_at_300_K_per_ns": {"1.5 THz": {"in_the_pure_crystal": 14}, "2 THz": {"in_the_pure_crystal": 22}, "3 THz": {"in_the_pure_crystal": 72}, "4 THz": {"in_the_pure_crystal": 120}}}, "lowest_resonance": {"frequency_THz": 0.26}, "the_guest's_neighbours": [{"to": "1 O", "distance_Å": 1.95, "stretching_constant_eV_per_Å2": 7.2}, {"to": "2 O", "distance_Å": 2.08, "stretching_constant_eV_per_Å2": 2.3}, {"to": "2 O", "distance_Å": 2.18, "stretching_constant_eV_per_Å2": 0.4}, {"to": "1 O", "distance_Å": 2.45, "stretching_constant_eV_per_Å2": -1.5}, {"to": "2 Zn", "distance_Å": 2.49, "stretching_constant_eV_per_Å2": 4.9}, {"to": "1 Zn", "distance_Å": 2.53, "stretching_constant_eV_per_Å2": 4.6}], "principal_stiffnesses_against_moving_that_atom_alone_eV_per_Å2": {"Mg": [10.3, 11.3, 14.0]}}, "HSE06": {"mean_conductivity_at_300_K_without_free_carriers_W_per_m_K": {"pure": 51.5, "1e17 per cm³": 51.4, "1e18 per cm³": 50.5, "1e19 per cm³": 45.7, "1e20 per cm³": 27.4, "1e21 per cm³": 7.62}, "defects_per_cm3_that_lower_it_by": {"a tenth": 8.3e+18, "half": 1.2e+20}, "with_1e20_defects_per_cm3": {"fall_at_300_K_percent": 47, "added_thermal_resistivity_at_300_K_m_K_per_kW": 17, "conductivity_at_300_K_with_part_of_the_scattering_W_per_m_K": {"the change of the bonds alone, as if the guest had no mass": 27.3}, "other_conductivities_W_per_m_K": {"across c, at 300 K": {"pure": 50.4, "with_defects": 28.2}, "along c, at 300 K": {"pure": 53.7, "with_defects": 25.8}, "at 200 K": {"pure": 88.8, "with_defects": 36.7}, "at 400 K": {"pure": 35.4, "with_defects": 21.7}, "at 600 K": {"pure": 21.1, "with_defects": 15.0}, "with boundaries that limit free paths to 20 nm, at 300 K": {"pure": 11.0, "with_defects": 8.03}, "with boundaries that limit free paths to 100 nm, at 300 K": {"pure": 22.6, "with_defects": 13.9}, "with boundaries that limit free paths to 1000 nm, at 300 K": {"pure": 39.1, "with_defects": 21.6}}, "below_which_half_of_the_heat_is_carried_by_relaxation_times_at_300_K": {"frequency_THz": {"pure": 2.3}, "free_path_nm": {"pure": 140}}, "mean_scattering_rates_of_phonons_at_300_K_per_ns": {"2 THz": {"in_the_pure_crystal": 18}, "3 THz": {"in_the_pure_crystal": 66}, "4 THz": {"in_the_pure_crystal": 130}}}, "lowest_resonance": {"frequency_THz": 0.57}, "the_guest's_neighbours": [{"to": "1 O", "distance_Å": 1.93, "stretching_constant_eV_per_Å2": 7.7}, {"to": "2 O", "distance_Å": 2.11, "stretching_constant_eV_per_Å2": 1.7}, {"to": "2 O", "distance_Å": 2.19, "stretching_constant_eV_per_Å2": 0.1}, {"to": "2 Zn", "distance_Å": 2.52, "stretching_constant_eV_per_Å2": 4.7}, {"to": "1 Zn", "distance_Å": 2.55, "stretching_constant_eV_per_Å2": 4.6}], "principal_stiffnesses_against_moving_that_atom_alone_eV_per_Å2": {"Mg": [10.0, 10.9, 14.2]}}, "PBEsol": {"no_result": "Set in the endless crystal, the defect's force constants in PBEsol leave one distortion unstable, though the supercell showed no clear instability. So it lies too near an instability for harmonic scattering rates."}}, "structure": {"host": {"cell_in_Å": {"r²SCAN": {"a": 3.241, "c": 5.22}, "HSE06": {"a": 3.255, "c": 5.244}, "PBEsol": {"a": 3.236, "c": 5.225}}, "sites_in_r²SCAN": [["Zn", "2b", 0.3333, 0.6667, -0.0003], ["O", "2b", 0.3333, 0.6667, 0.3793]], "starting_structure": "a measured one from the Crystallography Open Database"}, "the_guest's_place_in_r²SCAN_as_fractions_of_the_cell": [0.068, 0.034, 0.671], "nearby_atoms_in_r²SCAN_in_Å_from_the_guest_with_x_along_a_and_y_in_the_plane_of_a_and_b": [["Mg", 0.0, 0.0, 0.0], ["O", 1.37, 0.79, 1.13], ["O", -1.65, 0.79, 0.99], ["O", -0.14, -1.83, 0.99], ["O", -0.19, 1.63, -1.43], ["O", 1.32, -0.98, -1.43], ["O", -1.72, -0.99, -1.44], ["Zn", -2.07, 0.92, -1.03], ["Zn", -0.23, -2.25, -1.03], ["Zn", 1.65, 0.95, -1.66], ["Zn", -0.13, 1.9, 1.88], ["Zn", 1.58, -1.07, 1.88], ["Zn", -1.85, -1.07, 1.81]]}, "notes": {"on all the methods": ["These values are for this defect alone, spread at random, with no clusters or precipitates. The higher concentrations may be far more than the crystal can dissolve.", "A charged defect comes with free carriers or with other defects that balance its charge, and their own scattering is left out, as is any heat that carriers conduct. For a shallow dopant, the free carriers can scatter more than the dopant does.", "The charge's pull on the ions is included only within the supercell. In 16 tests in r²SCAN, carrying it on to 11 Å by Coulomb's law typically raised the added resistivity by about 10% (from −4 to +21%), so it's probably a little low here, unless other charges screen that pull. The rates at the lowest frequencies typically rose by half, and at most nearly threefold, while some others fell. In 56 more tests it moved the lowest resonance by over 10% in about a tenth, and at most by a factor of two.", "Spin–orbit coupling is left out.", "In r²SCAN, the added resistivity at 1e20 per cm³ changes by 0.14% without the finest mesh of wavevectors, by relaxation times, and by 1% if the second neighbours' own force constants come from the strain alone.", "The pure crystal's own force constants and scattering rates were calculated once beforehand, in 715 core-hours, which the runs below leave out.", "VASP prints its BRMIX warning once in a charged cell's first, rough run, since that starts from neutral atoms' density. That one is harmless."], "on r²SCAN": ["An atom beside the defect is held so loosely that it would move by 0.87 Å (root mean square) along its softest direction at 300 K, against 0.09 Å in the pure crystal. Harmonic force constants describe that poorly, so these values are rough."], "on HSE06": ["An atom beside the defect is held so loosely that it would move by 0.40 Å (root mean square) along its softest direction at 300 K, against 0.09 Å in the pure crystal. Harmonic force constants describe that poorly, so these values are rough."]}, "run_times": ["r²SCAN relaxation in VASP, 5 runs (73 to 193 atoms): 1,088 to 4,169 s each on 32 vCPUs (AMD EPYC, Intel Xeon).", "r²SCAN relaxation in VASP (73 atoms): 294 s on 16 vCPUs (AMD EPYC).", "r²SCAN force constants in VASP, 3 runs (73 atoms): 2,392 to 4,039 s each on 16 vCPUs (AMD EPYC, Intel Xeon).", "the change in the force constants, and the supercell's stability, 8 runs: 2 s each on 4 vCPUs (AMD EPYC).", "r²SCAN force constants in VASP, 9 runs (193 atoms): 2,746 to 5,937 s each on 32 vCPUs (AMD EPYC, Intel Xeon).", "the T-matrix, and the Boltzmann equation in phono3py, 2 runs: 190 to 202 s each on 16 vCPUs (Intel Xeon).", "the scattering's phase shifts, for any resonances, 2 runs: 60 to 75 s each on 16 vCPUs (AMD EPYC).", "HSE06 relaxation in VASP (73 atoms): 740 s on 32 vCPUs (Intel Xeon).", "HSE06 force constants in VASP, 9 runs (73 atoms): 1,255 to 1,990 s each on 32 vCPUs (AMD EPYC, Intel Xeon).", "PBEsol relaxation in VASP (73 atoms): 166 s on 16 vCPUs (Intel Xeon).", "PBEsol force constants in VASP (73 atoms): 2,518 s on 16 vCPUs (AMD EPYC).", "the T-matrix, and the Boltzmann equation in phono3py, with no result: 25 s on 16 vCPUs (AMD EPYC)."]}